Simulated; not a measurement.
{"property": "hyperfine couplings of a paramagnetic defect, as ESR and ENDOR would see them", "host": "cubic BN", "formula": "BN", "defect": "a vacancy of B next to a vacancy of N", "symbol": "v_B–v_N", "charge": 1, "spin_S": "1/2", "method": "Every coupling is calculated by DFT, and not measured, in the plane-wave PAW program VASP 6.6.1 (a patched build), with the tensors as in Szász, Hornos, Marsman and Gali (Phys. Rev. B 88, 075202). Each is under its method's name: the screened hybrid HSE06; DD-PBE0, an unscreened hybrid with a share of 1/ε∞ = 0.224 of exact exchange (with ε∞ from r²SCAN in our DFT code); the meta-GGA r²SCAN; or the GGA PBEsol. With less exact exchange a trapped carrier tends to spread further. The cell has 216 sites, on r²SCAN's lattice from our DFT code, with the Γ point alone, a cutoff of 400 eV and the PAW files B and N. The starting structure and the spin came from an earlier search over sites, shapes and spins, in r²SCAN and HSE06 in our DFT code. HSE06 relaxed it at that spin, aiming at forces under 0.05 eV/Å. Each method was then made self-consistent at that one structure and spin, from HSE06's orbitals. The contact term includes VASP's perturbative term for the core's polarisation at B and N, which VASP finds with a GGA's potential in every method. The calculation is scalar-relativistic, with no spin–orbit coupling, and so has no g shift and no orbital term. It has no vibrations either. Nuclear spins, moments and abundances are from EasySpin's table, after Stone (IAEA INDC(NDS)-0658 and 0650).", "lab_check": "For nuclei other than transition-metal guests' own, the method passed its check against 73 measured couplings of 45 centres: HSE06's median error in a coupling's size was 7%, with 65 within 30%. DD-PBE0's was 7%, r²SCAN's 10% and PBEsol's 19%. HSE06's median error in 16 measured quadrupole couplings' sizes was 8%, and 58 of 71 centres had the point group of their source's model. Signs weren't checked, and many of the measured values were read from abstracts or from others' tables. Another 8 measured centres have no finished calculation.", "known_error": "In tests in HSE06 on a few centres, the largest coupling of the atom with the most spin changed by up to 7% in a cell twice as large (5 centres, in SiC, AlN, Si₃N₄ and HfO₂), by up to 3% with a higher cutoff and finer grids (9 centres), and by under 1% when relaxed further (10). In the first two of those tests, weaker couplings changed by up to 11% and 6%. All of those were at the Γ point. For five more centres in smaller cells of InGaZnO₄, In₂O₃ and ZnO, three of them at a mean-value point, the higher cutoff and finer grids changed none by over 4%. In narrower gaps the spin reaches further, and the errors are larger: for Se⁺ in Si, in PBEsol, 512 sites on a mesh changed the nearest Si's coupling by about 20%, and a weaker one by over a factor of two. Each PAW file was tested on a few small radicals or free ions, against all-electron X2C in PySCF in the same functional, with the coupling's operator by our own code. Each isotope below has VASP's error in a for the worst test with s-like spin, and for the worst with pure p or d spin, whose a comes from polarisation alone, where there was such a test. Those errors are percentages of the all-electron HSE06 value, and a positive one lies on the side away from zero. With p or d spin, much of r²SCAN's and PBEsol's difference from HSE06 in a is this error in the core's treatment, so b and the atoms' spins compare the functionals more fairly. The field gradients weren't tested in that way. Quadrupole couplings of B, Zn, Ga, Ge and In may be somewhat off. Searching 61 defects again, with three times the random moves, found a lower state at 7 of their 183 stable charges (4%).", "definitions": "Couplings are for H = S·A·I, with the state's whole spin S, and include the sign of the isotope's magnetic moment. The isotropic part a is the contact term. The axial part b is half of the dipolar principal value of largest size, so an axial tensor has a + 2b along its axis and a − b across it. At g = 2, 28.0 MHz splits a line by 1 mT. Vzz is the electric field gradient's principal value of largest size, and η is |Vxx − Vyy|/|Vzz|. In the methods other than HSE06, b and Vzz are from the principal values whose axes lie nearest to HSE06's. An atom's spin is the net spin, in electrons, of all the space that is nearer to it than to any other atom, so a vacancy's is shared among its neighbours. The parts by angular momentum are those within its PAW sphere, which misses much of a diffuse orbital and can take in some of a neighbour's. Places are in Å from the defect's middle. They and the axes are in the Cartesian frame of the primitive cell below. A small v is a vacancy.", "notes": ["Another state, with S = 3/2, was relaxed too, and in HSE06 lies 0.22 eV above this one."], "structure_in_HSE06": {"in_words": "A 4-fold site of B is empty. A 4-fold site of N is empty. The two empty sites are 1.56 Å apart.", "atoms_as_element_x_y_z_spin": ["N 1.38 -1.42 -0.52 0.09", "N 1.38 0.52 1.42 0.09", "N -0.53 -1.44 1.44 0.64", "B 0.66 1.54 -1.54 0.00", "B -1.54 1.55 0.67 0.00", "B -1.54 -0.67 -1.55 0.00"]}, "spin_on_all_atoms_by_element": {"HSE06": {"B": -0.02, "N": 1.02}, "DD-PBE0": {"B": -0.02, "N": 1.02}, "r²SCAN": {"B": -0.02, "N": 1.02}, "PBEsol": {"B": 0.02, "N": 0.98}}, "isotopes": {"¹⁴N": {"I": "1", "γ/2π_MHz/T": 3.078, "Q_barn": 0.02044, "natural_abundance_percent": 99.632, "tests_on_radicals": {"with s-like spin": {"all_electron_a_in_HSE06_MHz": 127, "VASP's_error_percent": {"HSE06": 2, "r²SCAN": 13, "PBEsol": 5}}, "with pure p spin": {"all_electron_a_in_HSE06_MHz": 26.2, "VASP's_error_percent": {"HSE06": 6, "r²SCAN": 67, "PBEsol": 22}}, "VASP's_error_in_b_in_HSE06_percent": 3}}, "¹¹B": {"I": "3/2", "γ/2π_MHz/T": 13.663, "Q_barn": 0.04059, "natural_abundance_percent": 80.1, "tests_on_radicals": {"with s-like spin": {"all_electron_a_in_HSE06_MHz": 375, "VASP's_error_percent": {"HSE06": 1, "r²SCAN": 2, "PBEsol": 4}}, "with pure p spin": {"all_electron_a_in_HSE06_MHz": -22.0, "VASP's_error_percent": {"HSE06": 99, "r²SCAN": -81, "PBEsol": 5}}, "VASP's_error_in_b_in_HSE06_percent": 2}}}, "about_the_shells": "No symmetry was imposed on the runs. The approximate point group has those of the crystal's operations that keep the nearby atoms within 0.07 Å (0.2 Å in a flexible network, if its bonds match), and the main spins and their couplings within 15%, in HSE06 or on a mesh if one was run. Spins and tensors are averaged over it, since the supercell and its k-point often have less symmetry than the defect. Where they split like nuclei by more than that, the group found is too low. A shell is the nuclei of one element that lie about as far from the defect's middle and whose principal values match within about 5% of the largest, by symmetry or by chance. Its values are their mean, and its place, neighbours and axis are those of one of them. Only the defect's own atoms, those with the most spin and the most strongly coupled are given, and none that lies nearly as close to the defect's image in the next cell. The values are for one frozen structure, whose spin can be gathered on fewer atoms than ESR finds. A real centre that hops or tunnels between like distortions shows their average, and one on another of the host's sites may differ.", "approximate_point_group": "Cs", "shells": [{"nucleus": "¹⁴N", "count": 1, "role": "the one with the most spin in HSE06", "place_Å": "-0.53 -1.44 1.44", "neighbours": "3 B at 1.52 Å", "spin_on_each_atom": {"HSE06": 0.637, "DD-PBE0": 0.625, "r²SCAN": 0.584, "PBEsol": 0.475}, "spin_in_its_sphere_in_HSE06": {"s": 0.028, "p": 0.453}, "isotropic_a_MHz": {"HSE06": 56.1, "DD-PBE0": 54.2, "r²SCAN": 66.7, "PBEsol": 37.3}, "core's_part_of_a_in_HSE06_MHz": -33.6, "axial_b_MHz": {"HSE06": 34.0, "DD-PBE0": 33.4, "r²SCAN": 31.7, "PBEsol": 25.2}, "principal_values_in_HSE06_MHz": [124, 22.2, 22.0], "axis_of_b_in_HSE06": "0.61 0.56 -0.56", "quadrupole_coupling_eQVzz/h_MHz": {"HSE06": 2.48, "DD-PBE0": 2.38, "r²SCAN": 1.98, "PBEsol": 1.07}, "η_in_HSE06": 0.09}, {"nucleus": "¹⁴N", "count": 2, "place_Å": "1.38 -1.42 -0.52", "from_the_nearest_atom_with_the_most_spin_Å": 2.74, "neighbours": "3 B at 1.47 to 1.50 Å", "spin_on_each_atom": {"HSE06": 0.093, "DD-PBE0": 0.096, "r²SCAN": 0.107, "PBEsol": 0.131}, "spin_in_its_sphere_in_HSE06": {"s": 0.006, "p": 0.068}, "isotropic_a_MHz": {"HSE06": 12.8, "DD-PBE0": 12.7, "r²SCAN": 14.3, "PBEsol": 12.4}, "core's_part_of_a_in_HSE06_MHz": -4.92, "axial_b_MHz": {"HSE06": 5.23, "DD-PBE0": 5.37, "r²SCAN": 5.92, "PBEsol": 6.7}, "principal_values_in_HSE06_MHz": [23.3, 7.58, 7.52], "axis_of_b_in_HSE06": "0.68 -0.40 -0.61", "quadrupole_coupling_eQVzz/h_MHz": {"HSE06": -2.21, "DD-PBE0": -2.19, "r²SCAN": -2.06, "PBEsol": -1.68}, "η_in_HSE06": 0.06}, {"nucleus": "¹¹B", "count": 2, "place_Å": "-1.33 -0.45 2.27", "from_the_nearest_atom_with_the_most_spin_Å": 1.52, "neighbours": "4 N at 1.52 to 1.58 Å", "spin_on_each_atom": {"HSE06": -0.004, "DD-PBE0": -0.004, "r²SCAN": -0.006, "PBEsol": 0.001}, "spin_in_its_sphere_in_HSE06": {"s": -0.004, "p": -0.011}, "isotropic_a_MHz": {"HSE06": -18.6, "DD-PBE0": -18.0, "r²SCAN": -20.3, "PBEsol": -11.5}, "core's_part_of_a_in_HSE06_MHz": 1.66, "axial_b_MHz": {"HSE06": 3.06, "DD-PBE0": 3.02, "r²SCAN": 2.76, "PBEsol": 2.33}, "principal_values_in_HSE06_MHz": [-22.0, -21.3, -12.4], "axis_of_b_in_HSE06": "-0.51 0.68 0.52", "quadrupole_coupling_eQVzz/h_MHz": {"HSE06": -0.61, "DD-PBE0": -0.62, "r²SCAN": -0.67, "PBEsol": -0.69}, "η_in_HSE06": 0.79}, {"nucleus": "¹¹B", "count": 1, "place_Å": "0.47 -2.25 2.25", "from_the_nearest_atom_with_the_most_spin_Å": 1.52, "neighbours": "4 N at 1.52 to 1.59 Å", "spin_on_each_atom": {"HSE06": -0.008, "DD-PBE0": -0.008, "r²SCAN": -0.009, "PBEsol": -0.002}, "spin_in_its_sphere_in_HSE06": {"s": -0.004, "p": -0.013}, "isotropic_a_MHz": {"HSE06": -18.4, "DD-PBE0": -17.8, "r²SCAN": -20.2, "PBEsol": -11.5}, "core's_part_of_a_in_HSE06_MHz": 2.13, "axial_b_MHz": {"HSE06": 2.58, "DD-PBE0": 2.53, "r²SCAN": 2.27, "PBEsol": 1.89}, "principal_values_in_HSE06_MHz": [-21.4, -20.6, -13.3], "axis_of_b_in_HSE06": "0.65 -0.54 0.54", "quadrupole_coupling_eQVzz/h_MHz": {"HSE06": 0.43, "DD-PBE0": 0.43, "r²SCAN": 0.46, "PBEsol": 0.45}, "η_in_HSE06": 0.26}, {"nucleus": "¹⁴N", "count": 2, "place_Å": "-2.26 -1.35 3.16", "from_the_nearest_atom_with_the_most_spin_Å": 2.44, "neighbours": "4 B at 1.56 to 1.58 Å", "spin_on_each_atom": {"HSE06": 0.039, "DD-PBE0": 0.038, "r²SCAN": 0.039, "PBEsol": 0.035}, "spin_in_its_sphere_in_HSE06": {"s": 0.003, "p": 0.03}, "isotropic_a_MHz": {"HSE06": 7.23, "DD-PBE0": 7.08, "r²SCAN": 7.71, "PBEsol": 5.43}, "core's_part_of_a_in_HSE06_MHz": -2.26, "axial_b_MHz": {"HSE06": 2.5, "DD-PBE0": 2.49, "r²SCAN": 2.55, "PBEsol": 2.21}, "principal_values_in_HSE06_MHz": [12.2, 4.76, 4.7], "axis_of_b_in_HSE06": "0.68 0.30 -0.67", "quadrupole_coupling_eQVzz/h_MHz": {"HSE06": 0.27, "DD-PBE0": 0.26, "r²SCAN": 0.24, "PBEsol": 0.17}, "η_in_HSE06": 0.11}, {"nucleus": "¹⁴N", "count": 1, "place_Å": "-0.45 -3.17 3.17", "from_the_nearest_atom_with_the_most_spin_Å": 2.45, "neighbours": "4 B at 1.56 to 1.59 Å", "spin_on_each_atom": {"HSE06": 0.037, "DD-PBE0": 0.037, "r²SCAN": 0.038, "PBEsol": 0.034}, "spin_in_its_sphere_in_HSE06": {"s": 0.003, "p": 0.028}, "isotropic_a_MHz": {"HSE06": 7.09, "DD-PBE0": 6.96, "r²SCAN": 7.58, "PBEsol": 5.56}, "core's_part_of_a_in_HSE06_MHz": -2.15, "axial_b_MHz": {"HSE06": 2.37, "DD-PBE0": 2.36, "r²SCAN": 2.41, "PBEsol": 2.1}, "principal_values_in_HSE06_MHz": [11.8, 4.77, 4.68], "axis_of_b_in_HSE06": "0.35 0.66 -0.66", "quadrupole_coupling_eQVzz/h_MHz": {"HSE06": 0.13, "DD-PBE0": 0.12, "r²SCAN": 0.11, "PBEsol": 0.09}, "η_in_HSE06": 0.32}, {"nucleus": "¹¹B", "count": 2, "place_Å": "0.49 -2.26 -1.33", "from_the_nearest_atom_with_the_most_spin_Å": 3.06, "neighbours": "4 N at 1.47 to 1.60 Å", "spin_on_each_atom": {"HSE06": -0.003, "DD-PBE0": -0.002, "r²SCAN": -0.003, "PBEsol": -0.001}, "spin_in_its_sphere_in_HSE06": {"s": -0.001, "p": -0.002}, "isotropic_a_MHz": {"HSE06": -3.8, "DD-PBE0": -3.82, "r²SCAN": -4.9, "PBEsol": -3.8}, "core's_part_of_a_in_HSE06_MHz": 0.38, "axial_b_MHz": {"HSE06": 0.75, "DD-PBE0": 0.75, "r²SCAN": 0.76, "PBEsol": 0.78}, "principal_values_in_HSE06_MHz": [-4.88, -4.21, -2.3], "axis_of_b_in_HSE06": "0.04 0.50 0.87", "quadrupole_coupling_eQVzz/h_MHz": {"HSE06": -1.37, "DD-PBE0": -1.36, "r²SCAN": -1.37, "PBEsol": -1.25}, "η_in_HSE06": 0.56}, {"nucleus": "¹¹B", "count": 2, "place_Å": "2.22 -2.23 0.42", "from_the_nearest_atom_with_the_most_spin_Å": 3.04, "neighbours": "4 N at 1.50 to 1.60 Å", "spin_on_each_atom": {"HSE06": -0.002, "DD-PBE0": -0.002, "r²SCAN": -0.002, "PBEsol": 0.0}, "spin_in_its_sphere_in_HSE06": {"s": -0.001, "p": -0.002}, "isotropic_a_MHz": {"HSE06": -3.44, "DD-PBE0": -3.44, "r²SCAN": -4.51, "PBEsol": -3.47}, "core's_part_of_a_in_HSE06_MHz": 0.37, "axial_b_MHz": {"HSE06": 0.66, "DD-PBE0": 0.66, "r²SCAN": 0.66, "PBEsol": 0.68}, "principal_values_in_HSE06_MHz": [-4.44, -3.76, -2.12], "axis_of_b_in_HSE06": "0.86 -0.51 0.01", "quadrupole_coupling_eQVzz/h_MHz": {"HSE06": -1.0, "DD-PBE0": -0.99, "r²SCAN": -1.0, "PBEsol": -0.89}, "η_in_HSE06": 0.17}], "agreement_between_methods": {"about": "Each is against HSE06. The overlap is 1 − Σ|s − s′|/Σ(|s| + |s′|) over all atoms, and is 1 where their spins are the same. The counts and the mean are over the shells above that have a principal value of 5 MHz or more in HSE06, and the mean is of the changes' sizes, in the principal value whose axis lies nearest to that of HSE06's largest. DD-PBE0 has nearly HSE06's share of exact exchange in this host, so their agreement is little test.", "DD-PBE0": {"overlap_of_the_atoms'_spins": 0.99, "shells_with_the_same_sign_of_a": "6 of 6", "same_strongest_shell": true, "mean_change_in_the_largest_principal_value_percent": 2}, "r²SCAN": {"overlap_of_the_atoms'_spins": 0.94, "shells_with_the_same_sign_of_a": "6 of 6", "same_strongest_shell": true, "mean_change_in_the_largest_principal_value_percent": 7}, "PBEsol": {"overlap_of_the_atoms'_spins": 0.84, "shells_with_the_same_sign_of_a": "6 of 6", "same_strongest_shell": true, "mean_change_in_the_largest_principal_value_percent": 24}}, "host_crystal": {"space_group": "F-43m", "primitive_cell_Å": ["1.8049 -1.8049 0.0000", "-1.8049 0.0000 -1.8049", "1.8049 1.8049 0.0000"], "supercell_matrix": [[-3, 0, 3], [-3, 0, -3], [-3, -6, -3]], "nearest_image_Å": 10.8}, "run_times": ["a rough start in PBEsol or PBEsol+U, an HSE06 relaxation, and the couplings in HSE06 and then in the three other methods, in VASP (214 atoms): 2,272 s on 16 vCPUs (AMD EPYC).", "a rough start in PBEsol or PBEsol+U and an HSE06 relaxation of the other state, in VASP (214 atoms): 1,440 s on 16 vCPUs (AMD EPYC)."]}